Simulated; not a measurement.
{"formula": "CaPd2Au3", "space_group": "P6/mmm", "property": "Bader charges", "method": {"name": "r²SCAN, with Bader's analysis of the density", "program": "our DFT code", "known_error": "In our tests on over 100 crystals, our DFT code's and VASP's mean charges of an element differed by 0.01 e in the median, and by about 0.3 e at most, in perchlorates, where our DFT code's match a calculation with all the electrons."}, "notes": ["A Bader charge is not an oxidation state: in a salt it's usually smaller, and in an alloy it also counts how the atoms share the space.", "Our own script averages the atoms' charges, and gives any maximum of the density on a bond between two like atoms of a non-metal or metalloid to those atoms.", "Electrons between the atoms, as in an electride, count as an atom's unless the density has a maximum there.", "The values leave out spin–orbit coupling."], "values": {"mean_charges_e": {"Ca": 1.51, "Pd": -0.27, "Au": -0.32}, "mean_basin_volumes_Å3": {"Ca": 14.6, "Pd": 18.9, "Au": 21.6}}, "structure": {"cell": {"a": 5.454, "c": 4.551}, "sites": [["Ca", "1a", 0, 0, 0], ["Pd", "2c", "1/3", "2/3", 0], ["Au", "3g", 0.5, 0, 0.5]], "relaxed_in": "r²SCAN", "starting_structure": "a calculated one, made by putting other elements into a structure from the Materials Project or the Crystallography Open Database and relaxing it with the learned potential PET-OMat"}, "ground_state": {"method": "r²SCAN", "program": "our DFT code", "energy_above_hull_meV_per_atom": 5, "magnetic_order": "none"}, "run_times": {"this_property": ["Our DFT code, r²SCAN single point with Bader charges (6 atoms, 891 k-points): 15 s on 4 vCPUs (AMD EPYC)."]}}